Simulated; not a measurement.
{"formula": "BaPt2P3", "space_group": "P2_1/c", "property": "electric field gradients and quadrupole couplings", "method": {"name": "r²SCAN", "program": "dft", "known_error": "In our tests on 74 crystals, 83 quadrupole couplings of various elements lay typically 10% from the measured ones, and within 25% four times in five, though small ones can be far off."}, "notes": ["The gradients are for atoms at rest. Vzz is the tensor's principal value of largest size. A coupling is the size of eQVzz/h, for the isotope's tabulated quadrupole moment Q (Stone, IAEA, INDC(NDS)-0833, 2021). A site's number counts its element's sites in the structure's order.", "Spin–orbit coupling is left out, which can move the gradients at and beside Pt. In our tests it moved some heavy elements' by next to nothing, and Bi's in Bi₂Se₃ by over half."], "caution": "Some of these results are doubtful; see the notes after them.", "values": {"sites": {"Ba": {"Vzz_1e21_V_per_m2": -13.9, "asymmetry": 0.33, "Vzz_axis": "towards a neighbouring P", "isotope": "137Ba", "quadrupole_coupling_size_MHz": 79.1, "highest_NQR_line_MHz": 40.3}, "Pt1": {"Vzz_1e21_V_per_m2": null}, "Pt2": {"Vzz_1e21_V_per_m2": null}, "Pt3": {"Vzz_1e21_V_per_m2": null}, "P1": {"Vzz_1e21_V_per_m2": 5.79, "asymmetry": 0.84}, "P2": {"Vzz_1e21_V_per_m2": -3.76, "asymmetry": 0.89}, "P3": {"Vzz_1e21_V_per_m2": 4.39, "asymmetry": 0.24}}}, "structure": {"cell": {"a": 8.365, "b": 5.802, "c": 11.7, "beta": 106.78}, "sites": [["Ba", "4e", 0.2403, 0.0861, 0.3521], ["Pt", "2a", 0, 0, 0], ["Pt", "2b", 0.5, 0, 0], ["Pt", "4e", 0.3384, 0.5161, 0.1613], ["P", "4e", 0.0693, 0.1207, 0.5699], ["P", "4e", 0.2757, 0.6158, 0.5829], ["P", "4e", 0.4551, 0.1522, 0.1746]], "relaxed_in": "r²SCAN", "starting_structure": "a calculated one from the Materials Project"}, "ground_state": {"method": "r²SCAN", "program": "dft", "energy_above_hull_meV_per_atom": 0, "magnetic_order": "none"}, "notes_on_the_results": {"notes": ["In 10²¹ V/m², Vzz comes out as +39.0 (asymmetry 0.13) at Pt1, +42.3 (asymmetry 0.38) at Pt2 and +38.5 (asymmetry 0.01) at Pt3. That isn't given as a value, since it's what is left of large parts that cancel, on which our codes have disagreed.", "Where the asymmetry is near 1, Vzz's sign and axis say little.", "The remaining notes are on the crystal's structure and ground state.", "In r²SCAN, a gap as narrow as this crystal's is often half the real one, or less."]}, "run_times": {"this_property": ["r²SCAN single point with electric field gradients (24 atoms, 80 k-points): 21 s on 16 vCPUs (AMD EPYC)."]}}